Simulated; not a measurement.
{"formula": "C10H9CuN2O8", "space_group": "P-1", "property": "spin–orbit splittings at the band edges", "method": {"name": "r²SCAN with spin–orbit coupling", "program": "dft", "known_error": "In our tests on 11 semiconductors with no atom heavier than tellurium, r²SCAN's split-off energies were typically 5% under the measured ones (in Carrier and Wei, arXiv:cond-mat/0403409), while its gaps are usually too narrow, and its spin splittings have had only one test against measurement (Sakano et al., arXiv:1205.3005)."}, "notes": ["The bands, and so the gap, were made self-consistent with spin–orbit coupling, with no atom moved.", "The crystal has an inversion, which with time reversal keeps every level twofold, so no band's spins are split.", "Coordinates of k are in the reciprocal axes of the conventional cell.", "The remaining notes are on the crystal's structure and ground state.", "r²SCAN binds monovalent Cu in oxides too weakly against divalent Cu and the metal, by about 0.1 eV for each Cu atom in our test against measurement. So it makes Cu₂O unstable against CuO and Cu, though the real one is stable.", "r²SCAN+rVV10 puts Cu's and Ag's filled d levels too high, so such a compound's gap is typically 0.6 to 1.1 eV too narrow, and can close."], "structure": {"cell": {"a": 6.457, "b": 9.542, "c": 9.343, "alpha": 96.79, "beta": 107.1, "gamma": 94.92}, "sites": [["N", "2i", 0.028, 0.1634, 0.2014], ["N", "2i", 0.1561, 0.9327, 0.8683], ["H", "2i", 0.0461, 0.3365, 0.8813], ["H", "2i", -0.0087, 0.2658, 0.1988], ["H", "2i", 0.0044, 0.2064, 0.517], ["H", "2i", 0.172, 0.6145, 0.4935], ["H", "2i", 0.2698, 0.571, 0.7902], ["H", "2i", 0.2704, 0.5688, 0.9555], ["H", "2i", 0.3336, 0.7382, 0.5998], ["H", "2i", 0.3272, 0.3854, 0.3432], ["H", "2i", 0.393, 0.9818, 0.6269], ["Cu", "2i", 0.423, 0.8678, 0.9546], ["C", "2i", 0.0765, 0.8844, 0.1874], ["C", "2i", 0.0972, 0.7396, 0.1762], ["C", "2i", 0.1359, 0.071, 0.8771], ["C", "2i", 0.2301, 0.1346, 0.268], ["C", "2i", 0.2598, 0.9853, 0.2599], ["C", "2i", 0.2984, 0.6965, 0.2385], ["C", "2i", 0.3009, 0.2568, 0.6343], ["C", "2i", 0.3064, 0.5399, 0.227], ["C", "2i", 0.4642, 0.9407, 0.3197], ["C", "2i", 0.4845, 0.7965, 0.3093], ["O", "2i", 0.1381, 0.1572, 0.5587], ["O", "2i", 0.1778, 0.7019, 0.5599], ["O", "2i", 0.2356, 0.6256, 0.8725], ["O", "2i", 0.2798, 0.3828, 0.6572], ["O", "2i", 0.2983, 0.1663, 0.9416], ["O", "2i", 0.2984, 0.4667, 0.1088], ["O", "2i", 0.3024, 0.4905, 0.3518], ["O", "2i", 0.3824, 0.2342, 0.334]], "relaxed_in": "r²SCAN+rVV10", "starting_structure": "a measured one from the Crystallography Open Database"}, "values": {"r²SCAN_gap_without_the_coupling_eV": 0.98, "r²SCAN_gap_with_the_coupling_eV": 0.97, "valence_top_at": "zone-boundary point k = (−0.5, 0.5, 0.5)", "conduction_bottom_at": "near k = (−0.46, 0.42, 0.25)", "valence_spin_splitting_meV": 0, "valence_spin_splitting_coefficient_α_eV_Å": 0, "conduction_spin_splitting_meV": 0, "conduction_spin_splitting_coefficient_α_eV_Å": 0}, "ground_state": {"method": "r²SCAN+rVV10", "program": "dft", "energy_above_hull_meV_per_atom": 172, "magnetic_order": "none"}, "notes_on_the_results": {"notes": ["Without the coupling, neither edge is a threefold level that lies clear of the other bands, so no split-off energy is given.", "The remaining notes are on the crystal's structure and ground state.", "Its volume ends 7% smaller than in the measured structure from which it began. The calculation leaves out thermal and zero-point expansion."]}, "run_times": {"this_property": ["r²SCAN single point, 2 runs (60 atoms): 7 s (24 k-points) and 12 s (72 k-points) on 16 vCPUs (AMD EPYC).", "r²SCAN single point with band energies, 2 runs (60 atoms, 48 k-points): 14 s (bands at 55 k-points) and 59 s (bands at 179 k-points) on 16 vCPUs.", "r²SCAN+SOC single point with band energies (60 atoms, 36 k-points, with a search for the band edges over many further k-points): 76 s on 16 vCPUs (Intel Xeon).", "Together these used 45 vCPU-minutes."]}}